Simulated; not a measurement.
{"formula": "Zr11Pt4Zn9", "space_group": "Cmmm", "property": "plasma frequency and Fermi velocity", "method": {"name": "r²SCAN", "program": "The DFT code and BoltzTraP2 26.3.1", "known_error": "In our tests on 28 metals, its plasma frequencies missed the measured ones by 13% in the median and were mostly too high, most of all in the magnets Fe and FeSn, at 1.7 and 2.6 times the measured."}, "notes": ["BoltzTraP2 interpolated the bands from 590 irreducible k-points. The sums over the Fermi surface are at 300 K, without spin–orbit coupling. The plasma frequency is Drude's, unscreened. All electrons are taken to have one mean free path λ, which isn't calculated. Correlations that make electrons heavier are left out.", "These are the figures of the magnetic order that is given, and can change much with that order."], "caution": "The crystal's structure or ground state is in some doubt; see the notes after the results.", "values": {"plasma_frequency_eV": 2.52, "rms_fermi_velocity_1e5_m_per_s": 2.95, "resistivity_times_mean_free_path_1e-16_ohm_m2": 25.7, "lowest_plasma_frequency_eV": 1.56, "highest_plasma_frequency_eV": 3.65, "resistivity_times_mean_free_path_along_best_axis_1e-16_ohm_m2": 14.1, "resistivity_times_mean_free_path_along_worst_axis_1e-16_ohm_m2": 50.3, "spin_polarisation_of_current_percent": 10}, "structure": {"cell": {"a": 13.168, "b": 20.127, "c": 3.372}, "sites": [["Zr", "2a", 0, 0, 0], ["Zr", "4g", 0.2843, 0, 0], ["Zr", "4i", 0, 0.1675, 0], ["Zr", "4i", 0, 0.3625, 0], ["Zr", "8p", 0.2315, 0.1738, 0], ["Pt", "8q", 0.1555, 0.4001, 0.5], ["Zn", "2c", 0.5, 0, 0.5], ["Zn", "8q", 0.1056, 0.2635, 0.5], ["Zn", "8q", 0.1334, 0.0737, 0.5]], "relaxed_in": "r²SCAN", "starting_structure": "a calculated one from the Alexandria database"}, "ground_state": {"method": "r²SCAN", "program": "dft", "energy_above_hull_meV_per_atom": 56, "magnetic_order": "ferromagnetic", "kind_of_order_is_decided_in_this_method": false}, "notes_on_the_results": {"notes": ["The plasma frequency is 3.65 eV along c, 1.83 along a and 1.56 along b, with a root mean square of 2.52.", "The resistivity times λ is 14.1 × 10⁻¹⁶ Ω m² along c, 38.7 along a and 50.3 along b, with a harmonic mean of 25.7.", "The mean plasma frequency is 1.87 eV for the majority spin and 1.70 eV for the minority spin, which add in squares. In these sums the two spins have 0.23 and 0.29 states per eV and atom, with root-mean-square velocities of 3.30 and 2.64 × 10⁵ m/s. With one relaxation time, the current's spin polarisation is 10%, in favour of the majority spin.", "The remaining notes are on the crystal's structure and ground state.", "The magnetic order is undecided, since the lowest states are too close to rank with confidence. DFT often gives a metal weak moments that the real one lacks, so this one's may not be real."]}, "run_times": {"this_property": ["r²SCAN single point with band energies, 8 runs (24 atoms, 192 k-points, spin-polarised): from 79 s (bands at 36 k-points) to 4.4 min (bands at 320 k-points) on 16 vCPUs, summing to 20 min.", "BoltzTraP2, band interpolation and Boltzmann transport, 4 runs (24 atoms, 31 bands): from 3 s (36 irreducible k-points) to 6 s (590 irreducible k-points) on 4 vCPUs (AMD EPYC), summing to 16 s.", "Together these used 5.5 vCPU-hours."]}}